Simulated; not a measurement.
{"formula": "LiLu2Ir", "space_group": "Fm-3m", "property": "Bader charges", "method": {"name": "r²SCAN, with Bader's analysis of the density", "program": "our DFT code", "known_error": "In our tests on over 100 crystals, our DFT code's and VASP's mean charges of an element differed by 0.01 e in the median, and by about 0.3 e at most, in perchlorates, where our DFT code's match a calculation with all the electrons."}, "notes": ["A Bader charge is not an oxidation state: in a salt it's usually smaller, and in an alloy it also counts how the atoms share the space.", "Our own script averages the atoms' charges, and gives any maximum of the density on a bond between two like atoms of a non-metal or metalloid to those atoms.", "Electrons between the atoms, as in an electride, count as an atom's unless the density has a maximum there.", "The values leave out spin–orbit coupling."], "structure": {"cell": {"a": 6.763}, "sites": [["Li", "4a", 0, 0, 0], ["Lu", "8c", 0.25, 0.25, 0.25], ["Ir", "4b", 0.5, 0.5, 0.5]], "relaxed_in": "r²SCAN", "starting_structure": "a calculated one from the Materials Project"}, "values": {"mean_charges_e": {"Li": 0.81, "Lu": 1.3, "Ir": -3.42}, "mean_basin_volumes_Å3": {"Li": 3.5, "Lu": 17.1, "Ir": 39.6}}, "ground_state": {"method": "r²SCAN", "program": "our DFT code", "energy_above_hull_meV_per_atom": 0, "magnetic_order": "none"}, "run_times": {"this_property": ["Our DFT code, r²SCAN single point with Bader charges (4 atoms, 14×14×14 k-mesh): 15 s on 4 vCPUs (Intel Xeon)."]}}